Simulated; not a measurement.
{"material": "Fm-3m CoSi₂(110) on Cmcm LaRh(010)", "family": "joints between two conductors", "design": {"substrate": "LaRh", "film": "CoSi2", "fit": 1}, "method": "One abrupt interface between two stoichiometric slabs in vacuum, at 0 K, with the film strained to the substrate. Indices are on the axes of each space group's standard setting. Each crystal was relaxed beforehand in r²SCAN+rVV10 in VASP. The learned potential PET-MAD ranked its faces and endings, and with D3 chose the arrangement, and but for magnetic metals and some other magnets set the film's thinning and inner displacements and each slab's far face, which DFT holds as they are. r²SCAN+rVV10 in our DFT code (PAW, 480 eV, dipole correction) relaxed up to 6 Å on each side of the interface, and the same atoms of each slab alone, for up to three pairs of endings. The values are those of the pair with the highest work of separation less the cost of its two cuts, which is the potential's less what the bare slabs gain in DFT.", "check_against_measurements": {"summary": "The works were compared with published values for 30 pairs. The 6 pairs of solid elements, whose values rest on estimated surface energies, were 0.27 J/m² off (root mean square), but the 24 of a metal on a carbide, nitride or boride, mostly measured as liquid drops and then raised by 28% (the median by which the solid metals' calculated surface energies exceed their liquids' measured surface tensions), were 1.3 J/m² too high on average, and their differences hardly beat predicting none (1.15 against 1.26 J/m²). The work functions of 41 faces, nearly all of elements, were 0.31 eV off, and 0.11 eV too low on average. Works between other compounds, and the distance, are unchecked. About a fifth of the library was added after this comparison: most of its magnets, ordered alloys and semimetals, every crystal of over 24 atoms, and those with Pr, Nd or a noble gas.", "properties": {"work of separation": {"bar": "missed, with an error in a change of 1.18 J/m², against a bar of 0.45 and 1.44 for predicting no change", "least_change_taken_as_resolved": "1.45 J/m²"}, "contact potential": {"bar": "missed, with an error in a change of 0.41 eV, against a bar of 0.30 and 0.82 for predicting no change", "least_change_taken_as_resolved": "0.45 eV"}}}, "warnings": ["Nothing tests how far the two crystals would react in time, or whether this interface could be grown. Other faces, endings or oxygen contents can give very different values."], "caution": "Some of these results are doubtful; see the notes after them.", "substrate": {"formula": "LaRh", "space_group": "Cmcm", "lattice_lengths_A": [3.966, 11.513, 4.098], "face": "(010)", "cells_in_the_ending": 1, "outer_planes_before_relaxing": "La, Rh at 0.6 Å, Rh at 2.6 Å", "on_the_relaxed_bare_face": "each element's outermost atom lies at a depth of 0.0 Å for La and 0.6 Å for Rh", "bare_work_function_eV": 2.87}, "film": {"formula": "CoSi2", "space_group": "Fm-3m", "lattice_lengths_A": [5.308, 5.308, 5.308], "face": "(110)", "cells_in_the_ending": 1, "outer_planes_before_relaxing": "CoSi₂, CoSi₂ at 1.9 Å", "on_the_relaxed_bare_face": "each element's outermost atom lies at a depth of 0.0 Å for Co and 0.1 Å for Si", "note": "The lattice lengths are the unstrained crystal's, and the bare levels the strained film's.", "bare_work_function_eV": 5.05}, "fit": "5 cells of CoSi₂(110) on 6 of LaRh(010), with [1-1-1] along [20-1], in 97.5 Å² and 153 atoms; the film is strained by +1.3% and −3.4% in the plane and +0.8% along its normal", "values": {"work_of_separation_J_per_m2": 2.31, "shortest_distance_across_A": 2.38, "contact_potential_eV": 2.18}, "standard_errors": {}, "definitions": {"work_of_separation_J_per_m2": "The energy to part the interface into two relaxed slabs, with the film still strained.", "shortest_distance_across_A": "The shortest distance between an atom of the substrate and one of the film.", "contact_potential_eV": "The film's work function less the substrate's, on the bare faces that join."}, "search": ["the learned potential PET-MAD, with D3's dispersion, relaxed 32 placings, and has a work of separation of 2.61 J/m² for this one", "LaRh ends, before relaxing and in one cell of its face, in La, Rh at 0.6 Å, Rh at 2.6 Å", "CoSi₂ ends, before relaxing and in one cell of its face, in CoSi₂, CoSi₂ at 1.9 Å"], "other_endings": [], "bonding": "shortest distance across 2.38 Å (Si–Rh, the film's atom first); contacts within 1.17 times their covalent radii and 0.7 Å of both atoms' shortest: Si–Rh 8.2 per nm² at 2.38–2.56 Å, Co–Rh 6.2 per nm² at 2.77–3.11 Å, Si–La 6.2 per nm² at 2.86–3.11 Å, Co–La 8.2 per nm² at 2.88–3.56 Å", "structure": {"cell_A": [[7.932, 4.098, 0.0], [-7.932, 8.196, 0.0], [0.0, 0.0, 35.84]], "symbols": "La Rh Rh La La Rh Rh La La Rh Rh La La Rh Rh La La Rh Rh La La Rh Rh La La Rh Rh La La Rh Rh La La Rh Rh La La Rh Rh La La Rh Rh La La Rh Rh La Co Si Si Co Si Si Co Si Si Co Si Si Co Si Si Co Si Si Co Si Si Co Si Si Co Si Si Co Si Si Co Si Si Co Si Si Co Si Si Co Si Si Co Si Si Co Si Si Co Si Si Co Si Si Co Si Si Co Si Si Co Si Si Co Si Si Co Si Si Co Si Si Co Si Si Co Si Si Co Si Si Co Si Si Co Si Si Co Si Si Co Si Si Co Si Si Co Si Si Co Si Si Co Si Si", "substrate_atoms": 48, "positions_from_the_learned_potential_A": [[-1.99, 5.13, 6.74], [-0.01, 7.17, 7.32], [-3.97, 5.12, 9.32], [-1.99, 7.17, 9.85], [-4.0, 5.08, 12.23], [-2.02, 7.37, 12.76], [-1.97, 5.27, 14.59], [0.01, 7.26, 15.22], [-1.99, 9.22, 6.74], [-0.01, 11.27, 7.32], [-3.97, 9.22, 9.32], [5.94, 3.08, 9.85], [-4.02, 9.3, 12.32], [-1.96, 11.23, 13.04], [-2.24, 9.17, 15.27], [-0.05, 10.95, 15.52], [1.98, 1.03, 6.74], [3.95, 3.07, 7.32], [-0.0, 1.02, 9.32], [1.98, 3.08, 9.85], [0.0, 0.98, 12.47], [2.01, 3.11, 13.02], [1.64, 0.89, 15.92], [3.97, 3.24, 15.35], [1.98, 5.13, 6.74], [3.95, 7.17, 7.32], [-0.0, 5.12, 9.32], [1.98, 7.17, 9.85], [0.05, 5.15, 12.22], [2.05, 6.93, 12.95], [2.03, 5.35, 15.77], [4.1, 7.41, 15.45], [1.98, 9.22, 6.74], [-3.98, 7.17, 7.32], [-0.0, 9.22, 9.32], [-5.95, 7.17, 9.85], [-0.04, 9.23, 12.26], [-6.03, 7.17, 12.81], [2.02, 9.14, 14.73], [-4.12, 7.17, 15.15], [5.94, 5.13, 6.74], [-0.01, 3.07, 7.32], [3.97, 5.12, 9.32], [-1.99, 3.08, 9.85], [4.03, 5.12, 12.38], [-1.98, 2.92, 12.93], [6.08, 5.21, 15.61], [0.03, 3.29, 15.21], [-0.86, 2.78, 29.1], [5.06, 5.85, 29.03], [2.75, 7.08, 29.03], [3.9, 6.47, 27.16], [-4.47, 4.63, 27.22], [-2.0, 3.39, 27.22], [-0.86, 2.78, 25.33], [5.06, 5.85, 25.29], [2.75, 7.08, 25.29], [3.9, 6.47, 23.43], [-4.46, 4.62, 23.43], [-2.01, 3.39, 23.43], [-0.86, 2.77, 21.56], [5.03, 5.87, 21.55], [2.75, 7.11, 21.52], [3.83, 6.47, 19.54], [3.44, 8.71, 19.56], [-2.07, 3.35, 19.76], [-0.81, 3.33, 17.93], [5.32, 5.88, 17.85], [2.35, 6.87, 17.78], [2.32, 9.34, 29.1], [0.3, 8.31, 29.03], [-2.01, 9.54, 29.03], [-0.86, 8.93, 27.16], [-1.3, 11.19, 27.22], [1.17, 9.95, 27.22], [2.32, 9.33, 25.33], [0.3, 8.31, 25.29], [-2.01, 9.54, 25.29], [-0.86, 8.93, 23.43], [-1.29, 11.18, 23.43], [1.16, 9.95, 23.43], [2.35, 9.38, 21.47], [0.34, 8.34, 21.59], [-2.06, 9.54, 21.6], [-0.88, 8.92, 19.76], [-1.28, 11.11, 19.8], [1.15, 9.97, 19.59], [2.21, 9.27, 17.62], [0.25, 8.23, 17.98], [-1.93, 9.53, 17.68], [5.49, 3.6, 29.1], [3.47, 2.57, 29.03], [1.16, 3.81, 29.03], [2.31, 3.19, 27.16], [1.87, 5.45, 27.22], [4.35, 4.21, 27.22], [5.49, 3.6, 25.33], [3.47, 2.57, 25.29], [1.16, 3.81, 25.29], [2.32, 3.19, 23.43], [1.88, 5.44, 23.43], [4.34, 4.21, 23.43], [5.49, 3.63, 21.59], [3.51, 2.53, 21.6], [1.17, 3.81, 21.58], [2.43, 3.24, 19.74], [1.82, 5.44, 19.74], [4.48, 4.28, 19.68], [5.87, 3.68, 17.91], [3.76, 2.58, 18.11], [1.49, 3.9, 17.77], [0.73, 6.06, 29.1], [-1.29, 5.03, 29.03], [-3.6, 6.27, 29.03], [-2.44, 5.65, 27.16], [-2.89, 7.91, 27.22], [-0.41, 6.67, 27.22], [0.73, 6.06, 25.33], [-1.29, 5.03, 25.29], [-3.6, 6.26, 25.29], [-2.44, 5.65, 23.43], [-2.87, 7.9, 23.43], [-0.42, 6.67, 23.43], [0.74, 6.07, 21.6], [-1.27, 5.02, 21.55], [-3.53, 6.2, 21.47], [-2.3, 5.55, 19.46], [-2.87, 7.89, 19.61], [-0.45, 6.72, 19.84], [0.27, 5.85, 17.95], [-1.72, 5.29, 17.01], [-3.75, 6.27, 17.89], [-4.03, 8.52, 29.1], [-6.05, 7.49, 29.03], [-0.42, 0.53, 29.03], [-7.2, 8.11, 27.16], [0.29, 2.17, 27.22], [-5.17, 9.13, 27.22], [-4.03, 8.51, 25.33], [-6.04, 7.49, 25.29], [-0.42, 0.53, 25.29], [-7.2, 8.11, 23.43], [0.3, 2.16, 23.43], [-5.18, 9.13, 23.43], [-4.06, 8.44, 21.5], [-6.12, 7.52, 21.49], [-0.41, 0.54, 21.52], [-7.31, 8.18, 19.48], [0.36, 2.28, 19.67], [-5.21, 9.13, 19.65], [-3.99, 8.58, 17.74], [-5.98, 7.54, 17.76], [-0.19, 1.09, 17.52]], "relaxed_positions_A": [[-1.99, 5.13, 6.74], [-0.01, 7.17, 7.32], [-3.97, 5.12, 9.32], [-1.99, 7.17, 9.85], [-3.96, 5.07, 12.29], [-2.02, 7.33, 12.93], [-1.94, 5.27, 14.82], [0.04, 7.19, 15.36], [-1.99, 9.22, 6.74], [-0.01, 11.27, 7.32], [-3.97, 9.22, 9.32], [5.94, 3.08, 9.85], [-4.01, 9.28, 12.35], [-2.0, 11.2, 13.15], [-2.25, 9.12, 15.39], [-0.04, 10.89, 15.63], [1.98, 1.03, 6.74], [3.95, 3.07, 7.32], [-0.0, 1.02, 9.32], [1.98, 3.08, 9.85], [0.0, 0.95, 12.56], [2.02, 3.15, 13.05], [1.57, 0.91, 16.26], [4.06, 3.19, 15.46], [1.98, 5.13, 6.74], [3.95, 7.17, 7.32], [-0.0, 5.12, 9.32], [1.98, 7.17, 9.85], [0.05, 5.17, 12.27], [2.05, 7.05, 12.98], [2.12, 5.35, 15.96], [4.18, 7.45, 15.57], [1.98, 9.22, 6.74], [-3.98, 7.17, 7.32], [-0.0, 9.22, 9.32], [-5.95, 7.17, 9.85], [-0.04, 9.22, 12.32], [-5.99, 7.1, 12.83], [2.03, 9.15, 14.84], [-4.22, 7.19, 15.28], [5.94, 5.13, 6.74], [-0.01, 3.07, 7.32], [3.97, 5.12, 9.32], [-1.99, 3.08, 9.85], [4.02, 5.17, 12.45], [-1.94, 3.02, 12.98], [6.27, 5.27, 15.85], [0.09, 3.35, 15.29], [-0.89, 2.79, 29.29], [5.02, 5.86, 29.23], [2.72, 7.1, 29.23], [3.87, 6.48, 27.35], [-4.51, 4.64, 27.42], [-2.03, 3.4, 27.42], [-0.89, 2.79, 25.53], [5.03, 5.86, 25.49], [2.71, 7.09, 25.49], [3.87, 6.48, 23.62], [-4.49, 4.63, 23.62], [-2.04, 3.4, 23.62], [-0.89, 2.79, 21.73], [5.0, 5.89, 21.71], [2.72, 7.09, 21.7], [3.83, 6.48, 19.73], [3.37, 8.72, 19.74], [-2.07, 3.42, 19.88], [-0.8, 3.22, 18.02], [5.26, 5.87, 18.02], [2.4, 6.9, 17.94], [2.28, 9.35, 29.29], [0.26, 8.32, 29.23], [-2.04, 9.55, 29.23], [-0.89, 8.94, 27.35], [-1.33, 11.2, 27.42], [1.14, 9.96, 27.42], [2.28, 9.34, 25.53], [0.27, 8.32, 25.49], [-2.04, 9.55, 25.49], [-0.89, 8.94, 23.62], [-1.32, 11.19, 23.62], [1.13, 9.96, 23.62], [2.29, 9.36, 21.68], [0.27, 8.33, 21.75], [-2.07, 9.55, 21.76], [-0.91, 8.91, 19.89], [-1.29, 11.14, 19.94], [1.12, 9.95, 19.78], [2.16, 9.26, 17.76], [0.21, 8.21, 18.12], [-1.98, 9.54, 17.83], [5.45, 3.61, 29.29], [3.44, 2.58, 29.23], [1.13, 3.82, 29.23], [2.28, 3.2, 27.35], [1.84, 5.46, 27.42], [4.31, 4.22, 27.42], [5.45, 3.61, 25.53], [3.44, 2.58, 25.49], [1.13, 3.82, 25.49], [2.28, 3.2, 23.62], [1.85, 5.45, 23.62], [4.3, 4.22, 23.62], [5.47, 3.64, 21.77], [3.48, 2.56, 21.78], [1.15, 3.81, 21.76], [2.39, 3.22, 19.92], [1.82, 5.44, 19.9], [4.43, 4.26, 19.85], [5.77, 3.66, 18.04], [3.65, 2.59, 18.22], [1.47, 3.85, 17.93], [0.7, 6.07, 29.29], [-1.32, 5.04, 29.23], [-3.63, 6.28, 29.23], [-2.48, 5.66, 27.35], [-2.92, 7.92, 27.42], [-0.45, 6.68, 27.42], [0.7, 6.07, 25.53], [-1.32, 5.04, 25.49], [-3.63, 6.28, 25.49], [-2.48, 5.66, 23.62], [-2.91, 7.91, 23.62], [-0.46, 6.68, 23.62], [0.7, 6.07, 21.76], [-1.33, 5.05, 21.73], [-3.61, 6.24, 21.69], [-2.46, 5.63, 19.78], [-2.92, 7.93, 19.79], [-0.51, 6.67, 19.96], [0.35, 5.84, 18.06], [-1.7, 5.29, 17.27], [-3.75, 6.25, 18.06], [-4.06, 8.53, 29.29], [-6.08, 7.5, 29.23], [-0.46, 0.54, 29.23], [-7.24, 8.12, 27.35], [0.25, 2.18, 27.42], [-5.21, 9.14, 27.42], [-4.06, 8.53, 25.53], [-6.08, 7.5, 25.49], [-0.46, 0.54, 25.49], [-7.23, 8.12, 23.62], [0.26, 2.17, 23.62], [-5.22, 9.14, 23.62], [-4.08, 8.49, 21.71], [-6.11, 7.51, 21.69], [-0.44, 0.55, 21.7], [-7.27, 8.14, 19.74], [0.32, 2.26, 19.85], [-5.22, 9.13, 19.83], [-4.04, 8.58, 17.86], [-6.01, 7.49, 17.97], [-0.25, 0.97, 17.8]], "largest_force_eV_per_A": 0.055}, "notes_on_the_results": {"warnings": ["The joined cell has rearranged, moving an atom of Rh in LaRh by 1.4 Å, and another search could end elsewhere."]}, "run_times": ["structure search with the learned potential PET-MAD and D3 (153 atoms): 341 s on 16 vCPUs (Intel Xeon).", "r²SCAN+rVV10 relaxation of a slab in our DFT code, 3 runs (48 to 153 atoms): 99 to 818 s each on 16 vCPUs (Intel Xeon).", "r²SCAN+rVV10 single point of a slab in our DFT code, 3 runs (48 to 153 atoms): 92 to 751 s each on 16 vCPUs (Intel Xeon)."]}